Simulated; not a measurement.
{"formula": "Bi4O3(BO3)2", "space_group": "P2_1/c", "property": "relaxed structure and ground state", "method": {"name": "revPBE", "program": "dft", "in_general": "The crystal is relaxed with density functional theory in a plane-wave PAW code, using revPBE, a GGA functional, with spin. DFT starts from a learned potential's guess (PET-MAD or PET-OMat) where that lies near the starting structure, and from the starting structure too where the guess goes far. A few collinear magnetic orders are tried wherever a moment survives, and the relaxation keeps the starting symmetry unless such an order lowers it. All this is at 0 K, for perfectly ordered crystals, without zero-point energy, spin–orbit coupling, a Hubbard U or long-range dispersion forces.", "caveats": ["Spin–orbit coupling, which is left out, may narrow this gap. In our tests on 266 insulators with bismuth, pooled over methods from PBE and r²SCAN to hybrids and G₀W₀, it took 0.45 eV off the gap in the median, and up to 1.7."]}, "values": {"volume_Å3_per_atom": 14.78, "density_g_per_cm3": 7.5, "formation_energy_eV_per_atom": -1.51, "band_gap_eV": 2.95, "least_direct_gap_eV": 2.95, "magnetic_order": "none"}, "structure": {"cell": {"a": 11.432, "b": 6.811, "c": 11.391, "beta": 90.16}, "sites": [["Bi", "4e", 0.0086, 0.0834, 0.1553], ["Bi", "4e", 0.1539, 0.5753, 0.0216], ["Bi", "4e", 0.3021, 0.0572, 0.9806], ["Bi", "4e", 0.4976, 0.0129, 0.35], ["B", "4e", 0.2536, 0.2428, 0.7639], ["B", "4e", 0.2738, 0.7273, 0.2436], ["O", "4e", -0.002, 0.6064, 0.8988], ["O", "4e", 0.1134, 0.593, 0.5037], ["O", "4e", 0.157, 0.6805, 0.2175], ["O", "4e", 0.1811, 0.2339, 0.8637], ["O", "4e", 0.2121, 0.1852, 0.1584], ["O", "4e", 0.3107, 0.7387, 0.8574], ["O", "4e", 0.3505, 0.765, 0.6473], ["O", "4e", 0.3667, 0.1744, 0.7808], ["O", "4e", 0.4221, 0.1564, 0.5096]], "relaxed_in": "revPBE", "starting_structure": "a measured one from the Crystallography Open Database", "before_relaxation": {"space_group": "P2_1/c", "cell": {"a": 11.107, "b": 6.627, "c": 11.044, "beta": 91.04}, "sites": [["Bi", "4e", 0.0022, 0.0768, 0.1592], ["Bi", "4e", 0.157, 0.5622, 0.0187], ["Bi", "4e", 0.3053, 0.0476, 0.9915], ["Bi", "4e", 0.492, 0.0177, 0.3469], ["B", "4e", 0.2514, 0.2352, 0.7668], ["B", "4e", 0.2712, 0.742, 0.2476], ["O", "4e", 0.0024, 0.6053, 0.8942], ["O", "4e", 0.1194, 0.6055, 0.502], ["O", "4e", 0.16, 0.6795, 0.2197], ["O", "4e", 0.1788, 0.2291, 0.8674], ["O", "4e", 0.2108, 0.1861, 0.1593], ["O", "4e", 0.3112, 0.7092, 0.8597], ["O", "4e", 0.353, 0.7461, 0.6465], ["O", "4e", 0.3642, 0.1565, 0.7818], ["O", "4e", 0.4203, 0.1528, 0.5125]]}}, "measured": ["Measured at an unlisted temperature: a = 11.107 Å, b = 6.627 Å, c = 11.044 Å and β = 91.04° (Hyman and Perloff, Acta Crystallographica B, 1972; COD 2105402). The relaxed volume is 9.1% larger. In the measured cell, the relaxed fractional coordinates put every atom within 0.20 Å of its measured place."], "notes_on_the_results": {"notes": ["Relaxed Bi₄O₃(BO₃)₂: space group P2_1/c, 60 atoms in the primitive cell, 14.78 Å³ per atom, 7.50 g/cm³", "Neighbours: Bi1 has 5 O at 2.20 to 2.48 Å. Bi2 has 7 O (4 at 2.27 to 2.34 and 3 at 2.82 to 2.96 Å) [1 more O at 3.15 Å]. Bi3 has 7 O (6 at 2.26 to 2.59 and 1 at 2.95 Å). Bi4 has 6 O at 2.17 to 2.74 Å. B1 and B2 have 3 O at 1.38 to 1.41 Å. O1 and O9 have 3 Bi at 2.17 to 2.41 Å. O2 has 4 Bi at 2.28 to 2.42 Å. O3 and O5 have 1 B at 1.38 to 1.40 Å and 2 Bi at 2.34 to 2.48 Å. O4 has 1 B at 1.41 Å and 2 Bi at 2.26 and 2.96 Å. O6 and O8 have 1 B at 1.38 to 1.39 Å and 3 Bi at 2.50 to 2.82 Å. O7 has 1 B at 1.41 Å and 3 Bi (1 at 2.30, 1 at 2.87 and 1 at 2.95 Å). The shortest Bi–B distance is 2.83 Å and Bi–Bi 3.42 Å.", "Formation energy: −1.510 eV per atom, from rhombohedral Bi (space group R-3m), α-rhombohedral B (space group R-3m) and O₂ molecules.", "Magnetism: no moments survive from a start with parallel spins.", "Band gap (revPBE): 2.95 eV, direct, at Γ. Spin–orbit coupling, which is left out, may narrow this gap. In our tests on 266 insulators with bismuth, pooled over methods from PBE and r²SCAN to hybrids and G₀W₀, it took 0.45 eV off the gap in the median, and up to 1.7."]}, "run_times": {"this_calculation": ["The learned potential PET-MAD, first guess at the structure, which DFT may not use (60 atoms): 16 s on 4 vCPUs (AMD EPYC).", "revPBE single point, 2 runs (60 atoms): 19 s (54 k-points) and 20 s (12 k-points, spin-polarised) on 16 vCPUs.", "revPBE relaxation (60 atoms, 12 k-points, 12 steps): 66 s on 16 vCPUs (Intel Xeon).", "revPBE single point with band energies, 2 runs (60 atoms, 12 k-points): 20 s (bands at 5 k-points) and 45 s (bands at 51 k-points) on 16 vCPUs.", "Together these used 46 vCPU-minutes."]}}